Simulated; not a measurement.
{"material": "amorphous Hf₅₅Al₂₇Si₁₈ oxide", "family": "amorphous high-κ oxides", "design": {"base": "Hf", "second": "Si", "second_percent": 18, "third": "Al", "third_percent": 27, "fourth": null, "fourth_percent": 0, "nitrogen": 0}, "nominal_atomic_percent": {"Al": 9.42, "Hf": 19.2, "O": 65.1, "Si": 6.28}, "method": "The learned potential PET-MAD-S 1.6 cooled 6 melts of about 100 atoms (starting temperature 4100 to 4500 K) at 89 to 98 K/ps, with its pressure corrected to DFT's, to 45% of their starting temperature, and then to 300 K in a few ps. r²SCAN+rVV10 then relaxed each glass's atoms and volume at 0 K. Springs kept the hot anions from pairing. So fast a quench leaves more disorder than a real glass has, and the composition may really crystallise or unmix. VASP then calculated the cells in r²SCAN+rVV10 at one k-point, without spin. A cell counts as relaxed if no force is over 0.15 eV/Å. A learned potential proposes how the ions follow a strain or a field, and directions in which it slides are pinned. That can leave one cell's modulus a fifth too high. The moduli are Voigt's averages, an upper bound. Neighbours are counted within 1.32 times the cation's usual distance to its three nearest anions, and their means are over the cations. The mean bond length averages each kind of bond's median. The formation energy is from the elements' crystals and molecules, whose runs had their own cutoff and k-meshes, with no correction. The electrons' responses are plain r²SCAN's. The spectrum is of independent electrons on a finer mesh, with the empty bands raised by HSE06's shift. Tauc's line is fitted where α is 30,000 to 200,000 per cm, and no gap is given where it ends well below the cells' lowest transitions. The index is at 633 nm, from ε∞ in a finite field, with that spectrum's dispersion.", "check_against_measurements": {"summary": "Against measurements on dense films and bulk glasses of oxides and oxynitrides, this method's mean error, and its root-mean-square error in a change, were: density 1% low and 5% (45 cases); Young's modulus 18% low and 21% (29 cases); index 1% high and 3% (34 cases); dielectric constant κ 3% low and 37% (76 cases); Tauc gap 13% low and 23% (31 cases, and 1 with no value). Over amorphous materials of all sorts, they were 1% high and 2% for 50 bond lengths, and 1% high and 13% for 53 coordination numbers. No formation energy or thermal conductivity was compared.", "properties": {"density": {"bar": "met", "least_change_taken_as_resolved": "12%"}, "Young's modulus": {"bar": "missed, with an error in a change of 21% (23% among films), against a bar of 11% and 64% for predicting no change", "least_change_taken_as_resolved": "26%"}, "refractive index": {"bar": "missed, with an error in a change of 4.1% among films, against a bar of 3.5% and 19% for predicting no change", "least_change_taken_as_resolved": "7%"}, "dielectric constant κ": {"bar": "missed, with an error in a change of 37% (45% among films), against a bar of 15% and 90% for predicting no change", "least_change_taken_as_resolved": "57%"}, "Tauc gap": {"bar": "missed, with an error in a change of 23%, against a bar of 9% and 39% for predicting no change", "least_change_taken_as_resolved": "26%"}, "mean bond length": {"bar": "missed, with an error in a change of 2.7% among films, against a bar of 2% and 22% for predicting no change", "least_change_taken_as_resolved": "4%"}, "mean coordination number": {"bar": "missed, with an error in a change of 13% (15% among films), against a bar of 10% and 69% for predicting no change", "least_change_taken_as_resolved": "17%"}}}, "density_g_per_cm3": {"mean": 6.716, "standard_error": 0.038, "cells": 6}, "youngs_modulus_gpa": {"mean": 136.586, "standard_error": 5.002, "cells": 6}, "refractive_index": {"mean": 1.89, "standard_error": 0.005, "cells": 4}, "static_dielectric_constant": {"mean": 12.649, "standard_error": 0.254, "cells": 4}, "tauc_gap_ev": {"mean": 5.767, "standard_error": 0.115, "cells": 4}, "mean_coordination": {"mean": 5.455, "standard_error": 0.044, "cells": 6}, "mean_bond_length_angstrom": {"mean": 1.972, "standard_error": 0.003, "cells": 6}, "formation_energy_ev_per_atom": {"mean": -3.441, "standard_error": 0.006, "cells": 6}, "reuss_lower_bound_on_youngs_modulus_gpa": 126.129, "neighbours": {"Al": {"O": {"number": 4.75, "median_distance_angstrom": 1.823}}, "Hf": {"O": {"number": 6.261, "median_distance_angstrom": 2.101}}, "O": {"Al": {"number": 0.682, "median_distance_angstrom": 1.823}, "Hf": {"number": 1.846, "median_distance_angstrom": 2.101}, "Si": {"number": 0.395, "median_distance_angstrom": 1.629}}, "Si": {"O": {"number": 4.053, "median_distance_angstrom": 1.629}}}, "spectrum": {"note": "Near and below the gap it includes the defect states that so fast a quench leaves.", "photon_energy_ev": [4.8, 5.3, 5.8, 6.3, 6.8, 7.3, 7.8, 8.3, 8.8], "epsilon_2": [0.0, 0.0, 0.024, 0.284, 0.942, 1.944, 2.966, 3.52, 3.779]}, "notes_on_the_results": {"remarks": ["HSE06's highest filled and lowest empty levels at Γ, which may be a defect's, lie 5.58, 5.58, 5.96, 5.45 eV apart in the cells. It puts the six levels on each side of the gap 1.15 eV further apart, on average, than r²SCAN does.", "Tauc's line is fitted to the cells' mean r²SCAN spectrum of independent electrons, raised by that much, where α is 30,000 to 200,000 cm⁻¹. α first reaches 10,000 cm⁻¹ at 6.00 eV and 100,000 cm⁻¹ at 6.70 eV.", "The cells' own indices are 1.886, 1.899, 1.898, 1.877, and those cells' mean density is 6.747 g/cm³."]}, "run_times": ["melt and quench on the learned potential PET-MAD-S 1.6 (with VASP's single points, to correct its pressure), 6 runs (98 to 103 atoms): 6,180 to 8,304 s each on 4 vCPUs (AMD EPYC, Intel Xeon).", "r²SCAN+rVV10 relaxation in VASP, 6 runs (98 to 103 atoms): 205 to 1,053 s each on 16 vCPUs (AMD EPYC, Intel Xeon).", "r²SCAN response to a field in VASP, 4 runs (98 to 103 atoms): 670 to 2,163 s each on 16 vCPUs (AMD EPYC, Intel Xeon).", "r²SCAN+rVV10 force constants in VASP, 4 runs (98 to 103 atoms): 436 to 2,237 s each on 16 vCPUs (AMD EPYC).", "r²SCAN+rVV10 elastic constants in VASP, 6 runs (98 to 103 atoms): 755 to 1,160 s each on 16 vCPUs (AMD EPYC, Intel Xeon).", "HSE06 levels in VASP, 4 runs (98 to 103 atoms): 125 to 277 s each on 16 vCPUs (AMD EPYC, Intel Xeon).", "r²SCAN optical spectrum in VASP, 4 runs (98 to 103 atoms): 457 to 801 s each on 16 vCPUs (AMD EPYC, Intel Xeon)."]}